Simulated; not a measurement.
{"formula": "C11H17NO4", "space_group": "Cc", "property": "relaxed structure and formation energy", "method": {"name": "r²SCAN+rVV10", "program": "dft", "known_error": "On molecular and organic crystals with hydrogen in our tests, none with a Hubbard U, it put 14 formation energies 0.1 eV per atom below their measured enthalpies, and made volumes 5% too small, on average. Its competing phases and elements may have used any of our builds. Put on one zero, their energies agreed within 0.13 meV per atom in nine of ten, but about one magnetic run in fifty ended in another state."}, "notes": ["The hull is built from a list of measured and predicted phases of these elements, in the same method. Most of those were relaxed by a learned potential and then loosely by DFT, which in a few left the potential's cell as it was.", "The formation energy leaves out zero-point energy, which matters with so much hydrogen, and in our tests those of compounds rich in N–H bonds lay 0.06 to 0.19 eV per atom below their measured enthalpies.", "The cohesive energy is relative to free atoms, and not to free molecules.", "An organic compound can lie far above the hull and still keep, since its bonds change only over high barriers.", "The groups are judged by their atoms' distances, and leave out bonds to metals.", "A label such as C1 counts that element's sites, in the structure's order.", "The formation energy is relative to graphite, H₂ molecules, O₂ molecules and N₂ molecules.", "Our list of phases has no other structure of this formula, so none was compared.", "In a crystal of molecules, the gap in r²SCAN+rVV10 was typically 35 to 45% narrower than by G₀W₀ in our tests."], "values": {"formation_energy_eV_per_atom": -0.306, "energy_above_hull_meV_per_atom": 187, "cohesive_energy_eV_per_atom": 4.57, "band_gap_eV": 5.16, "gap_is_direct": true, "least_direct_gap_eV": 5.16, "density_g_per_cm3": 1.32, "volume_Å3_per_atom": 8.67, "magnetic_order": "none", "covalent_groups_of_non_metals_per_formula_unit": {"C11H17NO4": 1}, "dimensions_of_bonding": 0, "is_polar": true, "nearest_neighbours_Å": {"H–N": 1.02, "H–O": 1.02, "C–H": 1.09, "C–O": 1.23, "C–N": 1.35, "C–C": 1.49}, "neighbours": {"C1": "5 C (4 at 1.49 to 1.56 and 1 at 1.85 Å)", "C2, C4 and C11": "3 H at 1.09 Å and 1 C at 1.51 to 1.52 Å", "C3, C8 and C10": "2 H at 1.09 Å (113 to 114° apart) and 2 C at 1.54 to 1.56 Å (C–C–C 73 to 74°)", "C5": "2 O at 1.24 and 1.32 Å and 1 N at 1.35 Å", "C6": "2 O at 1.23 and 1.32 Å (124° apart) and 1 C at 1.49 Å", "C7": "1 N at 1.43 Å and 4 C (3 at 1.54 to 1.56 and 1 at 1.85 Å)", "C9": "1 O at 1.49 Å and 3 C (1 at 1.51 and 2 at 1.52 Å)", "H1, H2, H4, H5, H6, H7, H8, H9, H10, H11, H12, H14, H15, H16 and H17": "1 C at 1.09 Å", "H3": "1 N at 1.02 Å, facing 1 O at 2.06 Å (N–H···O 163°)", "H13": "1 O at 1.02 Å, facing 1 O at 1.54 Å (O–H···O 169°)", "O1": "1 H at 1.02 Å and 1 C at 1.32 Å", "O2": "2 C at 1.32 and 1.49 Å (121° apart)", "O3 and O4": "1 C at 1.23 to 1.24 Å", "N": "1 H at 1.02 Å and 2 C at 1.35 and 1.43 Å (C–N–C 124°)"}, "lowest_mixture_of_other_formulas": [{"formula": "C", "share_of_atoms": 0.288}, {"formula": "H2O", "space_group": "R-3", "share_of_atoms": 0.273, "formation_energy_eV_per_atom": -1.067, "structure_is_from": "the Materials Project"}, {"formula": "CH4", "space_group": "I-43m", "share_of_atoms": 0.227, "formation_energy_eV_per_atom": -0.258, "structure_is_from": "the Materials Project"}, {"formula": "NH3·H2O", "space_group": "Pbca", "share_of_atoms": 0.212, "formation_energy_eV_per_atom": -0.675}], "energy_above_that_mixture_meV_per_atom": 187}, "structure": {"cell": {"a": 5.982, "b": 17.677, "c": 10.826, "beta": 91.33}, "sites": [["C", "4a", 0, 0.0138, 0], ["C", "4a", 0.0095, 0.3009, 0.8348], ["C", "4a", 0.0471, 0.0482, 0.8711], ["C", "4a", 0.1081, 0.1803, 0.2783], ["C", "4a", 0.1249, 0.3491, 0.2528], ["C", "4a", 0.178, 0.0218, 0.5783], ["C", "4a", 0.2915, 0.4455, 0.3901], ["C", "4a", 0.2956, 0.4731, 0.9404], ["C", "4a", 0.3159, 0.2266, 0.2541], ["C", "4a", 0.3463, 0.4169, 0.5235], ["C", "4a", 0.3786, 0.2271, 0.1188], ["H", "4a", -0.0328, 0.198, 0.2202], ["H", "4a", 0.0333, 0.2413, 0.6064], ["H", "4a", 0.0225, 0.457, 0.2609], ["H", "4a", 0.0549, 0.3578, 0.8053], ["H", "4a", 0.0639, 0.1844, 0.3754], ["H", "4a", 0.101, 0.0075, 0.8025], ["H", "4a", 0.1418, 0.1009, 0.8706], ["H", "4a", 0.1542, 0.264, 0.8251], ["H", "4a", 0.1462, 0.1213, 0.2578], ["H", "4a", 0.1621, 0.4575, 1.0026], ["H", "4a", 0.2161, 0.4252, 0.5912], ["H", "4a", 0.2468, 0.252, 0.061], ["H", "4a", 0.2925, 0.1205, 0.6247], ["H", "4a", 0.3343, 0.4288, 0.8744], ["H", "4a", 0.4283, 0.362, 0.5304], ["H", "4a", 0.4043, 0.1687, 0.0894], ["H", "4a", 0.4638, 0.1969, 0.4317], ["O", "4a", 0.1586, 0.096, 0.581], ["O", "4a", 0.2861, 0.3054, 0.2986], ["O", "4a", 0.329, 0.0135, 0.1309], ["O", "4a", 0.4856, 0.1708, 0.6728], ["N", "4a", 0.1255, 0.4188, 0.3039]], "relaxed_in": "r²SCAN+rVV10", "before_relaxation": {"source": "a measured one from the Crystallography Open Database", "space_group": "Cc", "cell": {"a": 6.085, "b": 18.346, "c": 11.35, "beta": 94.02}, "sites": [["C", "4a", 0, 0.0114, 0], ["C", "4a", 0.0091, 0.2896, 0.8495], ["C", "4a", 0.0409, 0.0483, 0.8833], ["C", "4a", 0.1198, 0.189, 0.2808], ["C", "4a", 0.1262, 0.3532, 0.2596], ["C", "4a", 0.173, 0.0227, 0.5803], ["C", "4a", 0.2936, 0.4472, 0.3923], ["C", "4a", 0.301, 0.4734, 0.9349], ["C", "4a", 0.3178, 0.2357, 0.2653], ["C", "4a", 0.3408, 0.4253, 0.5221], ["C", "4a", 0.384, 0.2374, 0.1397], ["H", "4a", 0.0037, 0.2023, 0.2231], ["H", "4a", 0.0048, 0.2295, 0.634], ["H", "4a", 0.0218, 0.4484, 0.2856], ["H", "4a", 0.041, 0.3398, 0.8341], ["H", "4a", 0.0711, 0.1961, 0.3586], ["H", "4a", 0.09, 0.0168, 0.8218], ["H", "4a", 0.1199, 0.0943, 0.889], ["H", "4a", 0.1368, 0.2605, 0.8378], ["H", "4a", 0.1577, 0.1387, 0.2706], ["H", "4a", 0.1838, 0.4585, 0.9833], ["H", "4a", 0.2254, 0.4357, 0.5743], ["H", "4a", 0.2614, 0.2532, 0.0883], ["H", "4a", 0.2834, 0.1101, 0.6079], ["H", "4a", 0.3349, 0.4371, 0.8767], ["H", "4a", 0.4079, 0.3778, 0.5359], ["H", "4a", 0.428, 0.1894, 0.1171], ["H", "4a", 0.4699, 0.2156, 0.4295], ["O", "4a", 0.1738, 0.0936, 0.571], ["O", "4a", 0.2842, 0.3106, 0.3082], ["O", "4a", 0.3038, 0.0104, 0.1452], ["O", "4a", 0.4906, 0.1661, 0.6807], ["N", "4a", 0.1285, 0.4197, 0.3075]]}}, "measured": ["Measured at an unlisted temperature: a = 6.085 Å, b = 18.346 Å, c = 11.350 Å and β = 94.02° (Luger et al., Acta Crystallographica C, 2000; COD 2011384). The relaxed volume is 9.4% smaller. In the measured cell, the relaxed fractional coordinates put every atom but H within 0.26 Å of its measured place, and every H within 0.48 Å. A measured place of H is often rough, above all where it was found with X-rays, which hardly see H and put it too near the atom that it is bonded to."], "notes_on_the_results": {"notes": ["DFT reaches this structure both by itself and after a learned potential has taken the relaxation's first steps. No distortion of lower symmetry was looked for, except any that an order of spins or orbitals brings, so the crystal may be unstable against one.", "Its volume ends 9% smaller than in the measured structure from which it began. The calculation leaves out thermal and zero-point expansion.", "The strongest bonds, judged by their lengths, form separate C₁₁H₁₇O₄N groups, and the shortest contact between those is H–O at 1.54 Å. Between atoms other than H it is O–O at 2.54 Å.", "No moments survive from a start with parallel spins.", "The band gap is direct, at the zone-boundary point k = (0, 1, 0). The conduction bands are as low at Γ, to within 0.01 eV. Here k is in the reciprocal axes of the conventional cell."]}, "run_times": {"relaxation_and_ground_state": ["The learned potential PET-MAD, first guess at the structure, which DFT may not use (66 atoms): 89 s on 4 vCPUs (AMD EPYC).", "r²SCAN+rVV10 single point, 2 runs (66 atoms, 16 k-points, spin-polarised): 16 to 23 s each on 16 vCPUs.", "r²SCAN+rVV10 relaxation, 5 runs (66 atoms): from 21 s (24 k-points, 2 steps) to 51 s (12 k-points, 5 steps) on 16 vCPUs, summing to 2.8 min.", "r²SCAN+rVV10 single point with band energies, 2 runs (66 atoms, 24 k-points): 14 s (bands at 10 k-points) and 31 s (bands at 53 k-points) on 16 vCPUs (AMD EPYC).", "Together these used 73 vCPU-minutes."]}}